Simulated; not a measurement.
{"step": "BF* → B* + F*", "face": "Mo(111)", "about": "Part of a network of reactions for the thermal atomic layer deposition of Mo on itself. The slab was cut from the crystal at rev-vdW-DF2's lattice (a = 3.149 Å), and is 9.7 Å thick, with its lowest 50% of atoms held. In rev-vdW-DF2 its surface energy is 8% above that of the lowest face that was tried, (110). In rev-vdW-DF2's tests of this slab with Cl, CO and an adatom, a finer k-mesh than the energies' moved an energy of adsorption by up to 0.03 eV (1.5%), a wider cell (where the site was the same) by 0.010 eV (0.6%), and more held layers by 0.06 eV (3.7%), where the percentages are of those energies' mean size.", "method": "Plane-wave PAW DFT in our DFT code. rev-vdW-DF2 made the structures and vibrations, from starts that learned potentials proposed, and r²SCAN+rVV10, optB88-vdW and RPBE are single points on those structures. optB88-vdW is close kin to rev-vdW-DF2, so their agreement shows little, and RPBE has no dispersion, so it binds large fragments too weakly. A star marks what is adsorbed. Each fragment is alone in its cell on a clean face, where a film that grows is crowded and rough. Energies are electronic, with no zero-point energy unless they say so. The slab is Mo84, with its lowest 42 atoms held, in a cell of 1.20 nm² by 25 Å, with a dipole correction. Its k-mesh is 2×2 shifted for structures and 3×3 shifted for energies, which are extrapolated from a Gaussian smearing of 0.2 eV. Each energy had a search for lower electronic states. rev-vdW-DF2's also tested for a magnet, and the other methods have spin only where it found one. Wavenumbers are with the slab held still, so by the reduced mass the stretch of a bond to one of its atoms is too low, by up to about half where that atom is much the lighter. Reactants and products are each at their lowest found, and apart, from runs that aren't among those timed here. Atoms count as bonded within 1.22 times the sum of their covalent radii plus 0.1 Å, and hollows of different stacking aren't told apart.", "search": "The learned potential PET-MAD began 18 scans and 40 guesses with the bonds half made, and refined the lowest, which it also tried at 24 other places. Another learned potential climbed from 32 copies of the lowest tops. DFT tried 3 of the lowest paths, and a lower one may exist. Moves between sites and conformers are taken to be faster than the step. One calculator jumped between all these structures, which is the likely cause of any warning on its trajectory's energy.", "known_errors": ["Against 15 barriers of small molecules on Ru, Rh, Ir and NiAl, derived from measurements (three are those of functionals that match molecular beams, one of them RPBE), the mean absolute error was 0.41 eV (46% of the mean size) in rev-vdW-DF2, 0.50 (55%) in r²SCAN+rVV10, 0.35 (39%) in optB88-vdW and 0.16 (18%) in RPBE. On average rev-vdW-DF2 put the 7 from the gas 0.56 eV (77%) too low, the 5 splittings on the surface 0.29 eV (31%) too low and the 3 recombinations 0.28 eV (22%) too high. In rev-vdW-DF2, 29 differences between them of over 0.2 eV (0.87 on average) were 58% off, and 86% had the right sign. So rev-vdW-DF2 missed our pass mark (0.2 eV and 25%, with differences under 50% off and 85% right in sign). RPBE met it. Trends between faces are barely tested. No measured case had a halogen, a precursor or a large ligand, or was on Mo or a silicide.", "A random 162 steps were searched again on PET-MAD alone, about three times as hard and from another seed. In rev-vdW-DF2 its top was over 0.1 eV lower (about 14% of a typical barrier) in 24, and that much higher in 11. Only 10 of the lower ones were converged saddles that lead to the products, and those were at most 0.5 eV lower.", "As a test of the program alone, VASP made r²SCAN+rVV10 single points on the same structures for 1099 steps of smaller fragments without spin. Its barriers differed from our DFT code's by a mean 0.004 eV (0.6% of their mean size), and by at most 0.03."], "outcome": "The top is a saddle that was converged on DFT's forces, with a negative curvature along its mode. DFT relaxations from its two sides gave the structures before and after it. Those could stop at 0.05 eV/Å, so either may be a shelf and no true minimum.", "top_above_the_reactants_eV": {"rev-vdW-DF2": 0.68, "r²SCAN+rVV10": 0.7, "optB88-vdW": 0.67, "RPBE": 0.7, "range": "0.03 eV, 4% of their mean size (0.03 eV without RPBE)"}, "reaction_energy_eV": {"rev-vdW-DF2": -0.12, "r²SCAN+rVV10": -0.18, "optB88-vdW": -0.16, "RPBE": -0.26, "range": "0.14 eV, 78% of their mean size (0.06 eV without RPBE)", "signs": "agree"}, "rates": {"about": "By transition-state theory, at kT/h over the highest in free energy of the top and the two sides, with no tunnelling, diffusion or count of equivalent paths. Where two fragments meet, a constant is per site, and is to be multiplied by both coverages. The adsorbate's atoms vibrate harmonically on a rigid slab, with imaginary modes and those under 50 cm⁻¹ raised to that, which understates the entropy of what is loosely bound.", "°C": [200, 300, 400], "forward": {"rev-vdW-DF2_zero_point_change_to_the_top_eV": -0.03, "rev-vdW-DF2_prefactor_over_the_top_at_300_°C_per_s": "1.1e+12", "log10_rate_constant_per_s": {"rev-vdW-DF2": [5.1, 6.3, 7.2], "r²SCAN+rVV10": [4.9, 6.1, 7.0], "optB88-vdW": [5.2, 6.4, 7.3], "RPBE": [4.9, 6.2, 7.1], "range": [0.3, 0.3, 0.3], "range_without_RPBE": [0.3, 0.3, 0.3]}}, "backward": {"rev-vdW-DF2_zero_point_change_to_the_top_eV": -0.01, "rev-vdW-DF2_prefactor_over_the_top_at_300_°C_per_s": "1.5e+12", "log10_rate_constant_per_s": {"rev-vdW-DF2": [3.7, 5.2, 6.2], "r²SCAN+rVV10": [2.9, 4.5, 5.7], "optB88-vdW": [3.5, 5.0, 6.1], "RPBE": [2.0, 3.8, 5.1], "range": [1.7, 1.4, 1.1], "range_without_RPBE": [0.8, 0.7, 0.5]}}}, "in_rev-vdW-DF2": {"apart": {"BF*": "B to 4 Mo", "B*": "B to 7 Mo", "F*": "F to 1 Mo"}, "along_the_path": {"before": {"eV_against_the_top_on_the_structures_mesh": -0.68, "parting_B1–F2_Å": 1.36, "bonded": "B to 4 Mo"}, "top": {"eV_against_the_top_on_the_structures_mesh": 0.0, "parting_B1–F2_Å": 1.96, "bonded": "B to 4 Mo; F to 1 Mo"}, "after": {"eV_against_the_top_on_the_structures_mesh": -0.73, "parting_B1–F2_Å": 3.56, "bonded": "B to 4 Mo; F to 1 Mo"}}, "at_the_top": {"bonds_to_the_slab_Å": {"B1–Mo(s)": [2.14, 2.37, 2.4, 2.52], "F2–Mo(s)": [2.06]}, "bader_charge_e": -1.1, "bader_charges_e": {"B1": -0.39, "F2": -0.71}, "work_function_eV": {"clean": 4.27, "with_it": 4.53}, "d_band_centre_of_the_bonded_atoms_when_clean_eV": -0.15, "largest_move_of_a_slab_atom_Å": 0.21, "wavenumbers_cm-1": "304i 93 180 195 390 482", "structure_Å": "B1 0.00 0.00 0.47; F2 -1.01 -1.14 1.70; Mo(s) -0.23 -0.25 -1.65; Mo(s) 1.47 1.71 -0.66; Mo(s) 2.22 -0.70 0.04; Mo(s) -1.05 2.11 0.04; Mo(s) -1.85 -2.11 0.08"}}, "run_times": ["a search for a fragment's poses with the learned potential PET-MAD (86 atoms): 347 s on 16 vCPUs (Intel Xeon).", "a search for a step's saddles with the learned potential PET-MAD (86 atoms): 1,257 s on 16 vCPUs (Intel Xeon).", "rev-vdW-DF2 search for a saddle and its ends in our DFT code, with the learned potential PET-MAD choosing the steps, 2 runs (86 atoms): 1,002 to 2,462 s each on 16 vCPUs (Intel Xeon).", "rev-vdW-DF2 relaxation of a slab in our DFT code (84 atoms): 71 s on 16 vCPUs (Intel Xeon).", "rev-vdW-DF2 single point on a slab in our DFT code, with a search for lower electronic states, 3 runs (84 to 86 atoms): 55 to 929 s each on 16 vCPUs (AMD EPYC, Intel Xeon).", "r²SCAN+rVV10 single point on a slab in our DFT code, with a search for lower electronic states, 2 runs (84 to 86 atoms): 183 to 218 s each on 16 vCPUs (AMD EPYC).", "optB88-vdW single point on a slab in our DFT code, with a search for lower electronic states, 2 runs (84 to 86 atoms): 81 to 164 s each on 16 vCPUs (Intel Xeon).", "RPBE single point on a slab in our DFT code, with a search for lower electronic states, 2 runs (84 to 86 atoms): 65 to 168 s each on 16 vCPUs (AMD EPYC, Intel Xeon).", "searches for saddles and their ends with a learned potential, and not DFT (86 atoms): 14 s on one shared H100.", "rev-vdW-DF2 force constants of an adsorbate by finite differences in our DFT code (86 atoms): 431 s on 16 vCPUs (Intel Xeon)."]}